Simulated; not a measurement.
{"formula": "TlMo6S8", "space_group": "R-3", "property": "electric field gradients and quadrupole couplings", "method": {"name": "r²SCAN", "program": "dft", "known_error": "In our tests on 74 crystals, 83 quadrupole couplings of various elements lay typically 10% from the measured ones, and within 25% four times in five, though small ones can be far off."}, "notes": ["The gradients are for atoms at rest. Vzz is the tensor's principal value of largest size. A coupling is the size of eQVzz/h, for the isotope's tabulated quadrupole moment Q (Stone, IAEA, INDC(NDS)-0833, 2021). A site's number counts its element's sites in the structure's order.", "Spin–orbit coupling is left out, which can move the gradients at and beside Tl. In our tests it moved some heavy elements' by next to nothing, and Bi's in Bi₂Se₃ by over half.", "We haven't compared a gradient at Tl with measurement, so the known error doesn't cover it."], "caution": "Some of these results are doubtful; see the notes after them.", "values": {"sites": {"Tl": {"Vzz_1e21_V_per_m2": -20.1, "asymmetry": 0.0}, "Mo": {"Vzz_1e21_V_per_m2": -2.44, "asymmetry": 0.46, "isotope": "95Mo", "quadrupole_coupling_size_MHz": 1.3, "highest_NQR_line_MHz": 0.375}, "S1": {"Vzz_1e21_V_per_m2": -1.01, "asymmetry": 0.0, "Vzz_axis": "along c", "isotope": "33S", "quadrupole_coupling_size_MHz": 1.69, "highest_NQR_line_MHz": 0.843}, "S2": {"Vzz_1e21_V_per_m2": -3.65, "asymmetry": 0.46, "Vzz_axis": "at 56° to its shortest bond (to Mo)", "isotope": "33S", "quadrupole_coupling_size_MHz": 6.12, "highest_NQR_line_MHz": 3.17}}}, "structure": {"cell": {"a": 9.325, "c": 11.71}, "sites": [["Tl", "3a", 0, 0, 0], ["Mo", "18f", 0.0084, 0.1684, 0.4041], ["S", "6c", 0, 0, 0.2483], ["S", "18f", 0.018, 0.3719, 0.2494]], "relaxed_in": "r²SCAN", "starting_structure": "a calculated one from the Materials Project"}, "ground_state": {"method": "r²SCAN", "program": "dft", "energy_above_hull_meV_per_atom": 35, "magnetic_order": "none"}, "notes_on_the_results": {"notes": ["By Löwdin's projections, S1's p orbital along the axis of Vzz holds 1.46 electrons, and the two across it 1.47 each on average; S2's p orbital along the axis of Vzz holds 1.57 electrons, and the two across it 1.47 each on average. These counts move charge from anions to cations, so they compare only between sites with like neighbours, and to about 0.03 electron. In our tests an imbalance of under 0.2 electron followed the gradient poorly.", "At Tl and Mo, a coarser mesh of k-points may change the gradient by up to a quarter, or by 0.04 × 10²¹ V/m² where it is small."]}, "run_times": {"this_property": ["r²SCAN single point with electric field gradients, 2 runs (15 atoms): 9 s (324 k-points) and 16 s (686 k-points) on 16 vCPUs (AMD EPYC).", "r²SCAN single point (15 atoms, 324 k-points, spin-polarised): 79 s on 16 vCPUs (AMD EPYC).", "Together these used 28 vCPU-minutes."]}}